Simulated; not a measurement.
{"material": "Fd-3m C(111) on Fm-3m NiSi₂(111)", "what": "A dielectric film's permittivity, and the inverse capacitance of its ideal interface, calculated in r²SCAN+rVV10", "check_against_measurements": "The interface capacitance from this method failed its check against measurements, so it is only an ideal, abrupt interface's and shouldn't be taken for a real device's. On six measured capacitors it did worse than guessing, being about 60 m²/F too low for two of amorphous Al₂O₃, for which sapphire stood in, and from 7 too low to 9 too high for the others. The permittivities were far better than guessing, but also missed the bars that were set beforehand: the static one through a few crystals with soft modes, and the electronic one narrowly.", "cell": {"method": "Both lattices are from r²SCAN+rVV10 in VASP, and the electrode is strained to fit the film. This is the pair's smallest fit, whose faces needn't be those that would grow. The learned potential PET-MAD, with D3's dispersion, relaxed 32 placings and chose the endings and how the two lie. r²SCAN+rVV10 in our DFT code then relaxed the stack to 0.01 eV/Å, within any symmetry that it nearly had, and with the electrode's last 3 Å held where that potential left it. The DFT runs have no spin. It wasn't searched for unstable modes, and nothing tests whether the two would react.", "film": {"bulk_lattice_lengths_A": [3.559, 3.559, 3.559], "atoms": 161, "thickness_between_outer_atoms_A": 22.2, "plane_at_the_interface_before_relaxing": "7 C"}, "electrode": {"bulk_lattice_lengths_A": [5.375, 5.375, 5.375], "atoms": 36, "thickness_between_outer_atoms_A": 11.0, "plane_at_the_interface_before_relaxing": "3 Si", "strain_in_the_plane": "+1.1% and +1.1%"}, "shortest_distance_across": "1.92 Å, from the electrode's Si to the film's C"}, "warnings": ["Hydrogen closes the film's outer face."], "definitions": "The permittivity is along the film's normal. For a film of thickness t, 1/C per area is t/(ε ε₀) plus this one interface's inverse capacitance, and a capacitor's other interface adds its own. t counts from where the film would begin if all its atoms had the density of its middle, and each Å by which that plane is moved into the film adds 11.29/ε m²/F. A negative value only means that the film acts thinner than t. The added oxide thickness is the same quantity in Å of SiO₂. The electrode's imperfect screening is included. A small part of that, the Fermi level's rise within its bands, was worked out from its levels outside the program. Here t counts from 0.65 Å above the electrode's highest atom. Our DFT code's own output counts t from the input's dielectric_boundary, midway between the two sides, and lacks that small part, so it prints another value.", "with_relaxed_ions": {"method": "r²SCAN+rVV10, on 5×5 k-points with 0.15 eV of Gaussian smearing. A charged sheet over the film draws in 3×10¹² electrons per cm², and the values come from a straight line through the potential's change in the film. The ions relax in its field, at 0 K, with the film free along its normal and in shear but clamped in its plane. Constant forces cancel those that the first relaxation left.", "program": "Our DFT code (PAW, 500 eV)", "known_error": "The permittivity was a median of 4% from measurements at room temperature, on 39 crystals, but four of the five measured above 30 came out 18 to 110% too high. The inverse capacitance failed its check, and in trials on about 40 stacks a thicker film, a tighter relaxation or an electrode's finer k-mesh moved it by up to 0.8 m²/F, but for one that then fell into another structure.", "warnings": ["Some of these results are doubtful; see the notes after them."], "errors_from_the_lines_bend_and_any_leak_alone": {"permittivity": 0.08, "inverse_capacitance_m2_per_F": 0.3}, "static_permittivity": 5.86, "inverse_interface_capacitance_m2_per_F": -2.9, "added_oxide_thickness_A": -1.0, "notes_on_the_results": {"warnings": ["The gate stack's results may be inaccurate because the permittivity varies by 1.3% near the middle of the film. Use a thicker film of one material."]}}, "with_frozen_ions": {"method": "r²SCAN+rVV10, on 5×5 k-points with 0.15 eV of Gaussian smearing. A charged sheet over the film draws in 3×10¹² electrons per cm², and the values come from a straight line through the potential's change in the film. The ions are frozen.", "program": "Our DFT code (PAW, 500 eV)", "known_error": "The permittivity was 5% too high on average, against 36 measured crystals. This inverse capacitance wasn't compared with measurements. A k-mesh twice as fine moved it by up to 0.3 m²/F on ten electrodes. VASP repeated it within 0.5 on five of the six stacks that had a value in both codes.", "warnings": ["Some of these results are doubtful; see the notes after them."], "errors_from_the_lines_bend_and_any_leak_alone": {"permittivity": 0.08, "inverse_capacitance_m2_per_F": 0.3}, "electronic_permittivity": 5.86, "inverse_interface_capacitance_m2_per_F": -2.2, "added_oxide_thickness_A": -0.8, "notes_on_the_results": {"warnings": ["The gate stack's results may be inaccurate because the permittivity varies by 1.3% near the middle of the film. Use a thicker film of one material."]}}, "bulk_crystal": {"method": "The dielectric response of the film's bulk crystal in r²SCAN+rVV10, along the film's normal, at 0 K and in a fixed cell", "program": "our DFT code", "known_error": "Against measurements, the electronic value was 5% too high on average (41 crystals). The static one was a median of 5% off (43), but up to 60% too high where a mode is soft, and over three times too high in rutile.", "pressure_at_this_lattice_GPa": -0.5, "static_permittivity": 5.79, "electronic_permittivity": 5.79}, "structure": {"about": "As relaxed above. The first 161 atoms are the film's.", "cell_in_the_plane_A": [[-1.258, 6.538], [-5.033, -4.359]], "symbols": "C C C C C C C C C C C C C C C C C C C C C C H C C C C C C C C C C C C C C C C C C C C C C H C C C C C C C C C C C C C C C C C C C C C C H C C C C C C C C C C C C C C C C C C C C C C H C C C C C C C C C C C C C C C C C C C C C C H C C C C C C C C C C C C C C C C C C C C C C H C C C C C C C C C C C C C C C C C C C C C C H Si Ni Si Si Ni Si Si Ni Si Si Ni Si Si Ni Si Si Ni Si Si Ni Si Si Ni Si Si Ni Si Si Ni Si Si Ni Si Si Ni Si", "positions_A": "-3.82 -2.21 39.50; -2.56 -1.48 39.01; -2.56 -1.48 37.46; -3.82 -0.76 36.95; -3.82 -0.76 35.41; -3.82 -2.21 34.89; -3.82 -2.21 33.35; -2.56 -1.48 32.84; -2.56 -1.48 31.30; -3.82 -0.76 30.79; -3.82 -0.76 29.25; -3.82 -2.21 28.73; -3.82 -2.21 27.19; -2.56 -1.48 26.68; -2.56 -1.48 25.14; -3.82 -0.75 24.63; -3.82 -0.75 23.08; -3.82 -2.20 22.58; -3.82 -2.21 21.05; -2.57 -1.49 20.52; -2.58 -1.49 18.95; -3.82 -0.77 18.44; -3.82 -2.21 40.60; -5.08 -0.03 39.50; -3.82 0.70 39.01; -3.82 0.70 37.46; -5.08 1.42 36.95; -5.08 1.42 35.41; -5.08 -0.03 34.89; -5.08 -0.03 33.35; -3.82 0.70 32.84; -3.82 0.70 31.30; -5.08 1.42 30.79; -5.08 1.42 29.25; -5.08 -0.03 28.73; -5.08 -0.03 27.19; -3.82 0.70 26.68; -3.82 0.70 25.14; -5.08 1.42 24.62; -5.08 1.42 23.08; -5.08 -0.03 22.56; -5.08 -0.03 21.01; -3.82 0.70 20.50; -3.82 0.70 18.87; -5.09 1.47 18.49; -5.08 -0.03 40.60; -2.56 -0.03 39.50; -1.31 0.70 39.01; -1.31 0.70 37.46; -2.56 1.42 36.95; -2.56 1.42 35.41; -2.56 -0.03 34.89; -2.56 -0.03 33.35; -1.31 0.70 32.84; -1.31 0.70 31.30; -2.56 1.42 30.79; -2.56 1.42 29.25; -2.56 -0.03 28.73; -2.56 -0.03 27.19; -1.31 0.70 26.68; -1.31 0.69 25.14; -2.56 1.42 24.63; -2.56 1.42 23.09; -2.57 -0.03 22.57; -2.57 -0.03 21.02; -1.31 0.70 20.52; -1.29 0.70 18.96; -2.54 1.43 18.42; -2.56 -0.03 40.60; -3.82 2.15 39.50; -2.56 2.88 39.01; -2.56 2.88 37.46; -3.82 3.60 36.95; -3.82 3.60 35.41; -3.82 2.15 34.89; -3.82 2.15 33.35; -2.56 2.88 32.84; -2.56 2.88 31.30; -3.82 3.60 30.79; -3.82 3.60 29.25; -3.82 2.15 28.73; -3.82 2.15 27.19; -2.56 2.88 26.68; -2.56 2.88 25.14; -3.82 3.60 24.62; -3.82 3.60 23.08; -3.81 2.14 22.58; -3.81 2.14 21.03; -2.56 2.87 20.50; -2.56 2.87 18.89; -3.86 3.58 18.52; -3.82 2.15 40.60; -5.08 -4.39 39.50; -5.08 2.88 39.01; -5.08 2.88 37.46; -5.08 -2.94 36.95; -5.08 -2.94 35.41; -0.05 -0.03 34.89; -0.05 -0.03 33.35; -5.08 2.88 32.84; -5.08 2.88 31.30; -5.08 -2.94 30.79; -5.08 -2.94 29.25; -0.05 -0.03 28.73; -0.05 -0.03 27.19; -5.08 2.88 26.68; -5.08 2.88 25.14; -5.08 -2.94 24.63; -5.08 -2.94 23.09; -0.05 -0.04 22.58; -0.06 -0.04 21.05; -5.08 2.87 20.59; -5.08 2.87 19.12; -5.04 -2.96 18.51; -6.34 2.15 40.60; -1.31 2.15 39.50; -5.08 -1.48 39.01; -5.08 -1.48 37.46; -1.31 3.60 36.95; -1.31 3.60 35.41; -1.31 2.15 34.89; -1.31 2.15 33.35; -5.08 -1.48 32.84; -5.08 -1.48 31.30; -1.31 3.60 30.79; -1.31 3.60 29.25; -1.31 2.15 28.73; -1.31 2.15 27.19; -5.08 -1.48 26.68; -5.08 -1.48 25.14; -1.30 3.60 24.62; -1.30 3.60 23.08; -1.30 2.15 22.57; -1.30 2.15 21.02; -5.07 -1.48 20.51; -5.07 -1.49 18.94; -1.29 3.61 18.44; -1.31 2.15 40.60; -2.56 4.33 39.50; -1.31 5.06 39.01; -1.31 5.06 37.46; -1.31 -0.76 36.95; -1.31 -0.76 35.41; -2.56 4.33 34.89; -2.56 4.33 33.35; -1.31 5.05 32.84; -1.31 5.05 31.30; -1.31 -0.76 30.79; -1.31 -0.76 29.25; -2.56 4.33 28.73; -2.56 4.33 27.19; -1.31 5.05 26.68; -1.31 5.05 25.14; -1.31 -0.76 24.63; -1.31 -0.76 23.08; -2.56 4.33 22.56; -2.56 4.33 21.01; -1.31 5.06 20.50; -1.31 5.07 18.90; -1.34 -0.74 18.46; -2.56 4.33 40.60; -2.90 4.30 6.00; -3.74 -1.51 6.75; -4.58 2.85 7.45; -3.74 -1.50 9.02; -4.57 2.86 9.79; -2.90 4.30 10.60; -4.58 2.86 12.12; -2.91 4.30 12.95; -3.76 -1.46 13.72; -2.99 4.23 15.31; -3.80 -1.37 16.02; -5.01 3.05 17.04; -4.16 0.67 6.00; -1.22 5.76 6.75; -0.80 3.58 7.45; -1.22 5.76 9.02; -0.81 3.58 9.79; -4.16 0.68 10.53; -0.82 3.58 12.12; -4.16 0.67 12.80; -1.20 5.76 13.60; -4.16 0.71 15.14; -1.17 5.76 15.81; -0.95 3.56 16.54; -0.38 1.40 6.00; -2.48 2.13 6.75; -2.06 -0.05 7.45; -2.48 2.12 9.02; -2.05 -0.06 9.80; -0.38 1.41 10.58; -2.06 -0.05 12.13; -0.39 1.42 12.90; -2.51 2.09 13.71; -0.38 1.41 15.24; -2.47 1.94 16.00; -1.96 -0.18 16.68"}, "run_times": ["structure search with the learned potential PET-MAD and D3 (197 atoms): 1,382 s on 16 vCPUs (AMD EPYC).", "r²SCAN+rVV10 relaxation of the stack in our DFT code (197 atoms): 516 s on 32 vCPUs (AMD EPYC).", "r²SCAN+rVV10 gating of the stack with frozen ions in our DFT code (197 atoms): 744 s on 16 vCPUs (AMD EPYC).", "r²SCAN+rVV10 gating of the stack with relaxed ions in our DFT code (197 atoms): 1,280 s on 32 vCPUs (AMD EPYC).", "r²SCAN+rVV10 dielectric response of the bulk crystal in our DFT code (2 atoms): 11 s on 16 vCPUs (AMD EPYC)."]}